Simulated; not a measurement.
{"formula": "V3RuRh2", "space_group": "Cmmm", "property": "orbital make-up of the electronic states", "method": {"name": "r²SCAN, with Löwdin's projections of the states", "program": "our DFT code", "known_error": "In our tests on 61 crystals, our DFT code and VASP agreed within 0.05 eV on a centre and 1 point on a share nine times in ten, but another choice of orbitals often changes a share by 10 to 60% of itself, and typically moves a centre by 0.1 eV, or by 0.3 for an early metal's d and 0.7 for a metal's p."}, "notes": ["Our DFT code projects the states on free atoms' orbitals, made orthogonal by Löwdin's method, and our own script averages over energy, so counts and shares are approximate.", "A shell's centre is the mean energy of the middle 80% of its filled states, over all its element's atoms, and its marks are the means around their 10% and 90% points. Its count includes its share of the bonds, so a formally empty shell has one too.", "Energies are from the Fermi level, and states are counted down to −12 eV, or −17 for V 3d. A shell may have gaps between its marks, so its centre is a mean and needn't be a level. Weight in a distant band can pull a mark far out, and the centre too.", "Densities of states are of both spins, and are converged to about 5%, except beside narrow peaks and in dips. Those at the Fermi level are averaged over about 0.1 eV, so beside a steep edge they take in its tail.", "The rest of the states lies in shells that aren't named, such as most elements' outer s, or in no orbital, as between the atoms. Most metals' empty p shells aren't projected on, so their neighbours' counts and shares take in part of that weight.", "The remaining notes are on the crystal's structure and ground state.", "r²SCAN can give a metal moments that are too large, or that the real one lacks, and can choose the wrong order."], "caution": "The crystal's structure or ground state is in some doubt; see the notes after the results.", "values": {"filled_shells": {"V 3d": {"electrons_per_atom": 3.8, "centre_eV": -2.13, "lower_mark_eV": -4.6, "upper_mark_eV": -0.3}, "Ru 4d": {"electrons_per_atom": 7.3, "centre_eV": -2.95, "lower_mark_eV": -4.8, "upper_mark_eV": -1.0}, "Rh 4d": {"electrons_per_atom": 8.3, "centre_eV": -3.26, "lower_mark_eV": -4.9, "upper_mark_eV": -1.2}}, "states_at_the_fermi_level_per_eV_per_atom": 0.87, "mean_states_per_eV_per_atom_in_ranges_from_the_fermi_level": {"−1.5 to 0 eV": 1.0, "−0.3 to 0 eV": 1.02, "0 to 0.3 eV": 0.81, "0 to 1.5 eV": 1.26}, "shares_at_the_fermi_level_percent": {"V 3d": 63, "Rh 4d": 17, "Ru 4d": 9, "the rest": 12}, "states_at_the_fermi_level_per_eV_per_atom_of_its_element": {"V 3d": 1.09, "Ru 4d": 0.46, "Rh 4d": 0.44}}, "structure": {"cell": {"a": 3.948, "b": 11.828, "c": 6.974}, "sites": [["V", "4k", 0, 0, 0.2477], ["V", "8n", 0, 0.3317, 0.2446], ["Ru", "4i", 0, 0.1647, 0], ["Rh", "2b", 0.5, 0, 0], ["Rh", "2c", 0.5, 0, 0.5], ["Rh", "4j", 0, 0.1666, 0.5]], "relaxed_in": "r²SCAN", "starting_structure": "a calculated one from the Alexandria database"}, "ground_state": {"method": "r²SCAN", "program": "our DFT code", "energy_above_hull_meV_per_atom": 72, "magnetic_order": "antiferromagnetic"}, "notes_on_the_results": {"notes": ["Within 1.5 eV of the Fermi level the density of states, per eV and atom and averaged over about 0.1 eV, is highest (1.71) at +1.20 eV. Within 1.5 eV of the Fermi level it is lowest (0.77) at +0.15 eV.", "The remaining notes are on the crystal's structure and ground state.", "A non-collinear magnetic order, of which none was calculated, is likely to be lower.", "In its magnetic order, a distortion strains the crystal by up to 0.2% and shifts atoms by up to 0.08 Å, which is averaged out in the structure that is given."]}, "run_times": {"this_property": ["Our DFT code, r²SCAN single point with density of states (24 atoms, 135 k-points, 1,020-point k-mesh for the density of states, spin-polarised): 2.1 min on 16 vCPUs (AMD EPYC)."]}}